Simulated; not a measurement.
{"fragment": "(CH3)3CNH2", "formula": "C4H11N", "covered_by": "Cl*, 7 in the cell, or 6.8 a nm²", "face": "Ir(111)", "about": "Part of a network of reactions for the thermal atomic layer deposition of Ir on itself. The slab was cut from the crystal at rev-vdW-DF2's lattice (a = 3.859 Å), and is 11.1 Å thick, with its lowest 67% of atoms held. In rev-vdW-DF2's tests of this slab with Cl, CO and an adatom, a finer k-mesh than the energies' moved an energy of adsorption by up to 0.02 eV (1.0%), a wider cell (where the site was the same) by 0.05 eV (2.3%), and more held layers by 0.06 eV (2.9%), where the percentages are of those energies' mean size.", "method": "Plane-wave PAW DFT in our DFT code. rev-vdW-DF2 made the structures and vibrations, from starts that learned potentials proposed, and r²SCAN+rVV10, optB88-vdW and RPBE are single points on those structures. optB88-vdW is close kin to rev-vdW-DF2, so their agreement shows little. RPBE has no dispersion, so it binds large fragments too weakly, to the slab and to each other. A star marks what is adsorbed. Energies are electronic, with no zero-point energy unless they say so. PET-MAD ran with D3 dispersion. The slab is Ir96, with its lowest 64 atoms held, in a cell of 1.03 nm² by 30 Å, with a dipole correction. Its k-mesh is 2×2 shifted for structures and 3×3 shifted for energies, which are extrapolated from a Gaussian smearing of 0.2 eV. Each energy had a search for lower electronic states. rev-vdW-DF2's also tested for a magnet, and the other methods have spin only where it found one. In a bond or a structure the slab's atoms are marked (s) and the layer's (l), and z is from the slab's highest atom under the layer alone. Atoms count as bonded within 1.22 times the sum of their covalent radii plus 0.1 Å, and hollows of different stacking aren't told apart. Wavenumbers are with the slab held still, so by the reduced mass the stretch of a bond to one of its atoms is too low, by up to about half where that atom is much the lighter. The layer is held still too, so the stretch of a heavy atom's bond to one of its light atoms can be several times too low. The layer's copies are spectators, and whatever the equation names is added to them. Every structure has that same count, which stay whole on the slab but are arranged anew, and its energy is taken against the layer alone, as its own search arranged it, which needn't be the lowest way. What is added can squeeze the spectators into the rest of a small cell, which can cost more than on a wide face at this coverage. Only a metal atom that is added, bare or in a complex, may bond to spectators, and not if one of its ligands is their like. Any other bond to one counts as another species, and so as another step. Whether such a layer would form, or last at a process's temperature, isn't tested here.", "the_layer_alone_in_rev-vdW-DF2": {"copies_by_their_bonds": {"Cl to 2 Ir": 4, "Cl to 3 Ir": 2, "Cl to 1 Ir": 1}}, "known_errors": ["Against 9 binding energies of H, O and small molecules on Ru, Rh and Ir, derived from measurements, the mean absolute error was 0.33 eV (29% of the mean size) in rev-vdW-DF2, 0.49 (43%) in r²SCAN+rVV10, 0.33 (29%) in optB88-vdW and 0.29 (25%) in RPBE. In rev-vdW-DF2, all of them were too strong. RPBE's error is mostly that of NH₃ and two alkanes, which it binds too weakly or not at all. In rev-vdW-DF2, 7 differences between them of over 0.2 eV (0.61 on average) were 25% off, and 100% had the right sign. So rev-vdW-DF2 missed our pass mark (0.2 eV and 25%, with differences under 50% off and 85% right in sign). Trends between faces are barely tested. No measured case had a halogen, a precursor or a large ligand, or was on Mo or a compound.", "That check is of clean faces. Among spectators only two values were checked, water's binding among O on Ru and CO's barrier to burning among O on Rh (with 0.44 of a layer, against the measured 0.5), and the mean absolute error was 0.18 eV (20% of the mean size) in rev-vdW-DF2, 0.33 (37%) in r²SCAN+rVV10, 0.18 (21%) in optB88-vdW and 0.27 (30%) in RPBE. These are too few for a pass.", "A lower arrangement may exist. A fragment that is no step's reactant has seldom had such a start.", "Of 161 random states and tops on covered faces, a search twice as long from another seed found one lower by over 0.1 eV for 29 (18%), by 1.12 eV at most, and only a higher one for 25. It found one for 1 of the 2 that had none.", "In 14 random cases with no spin in the narrower cells, VASP's r²SCAN+rVV10 gave the saddles' heights over their two ends within 0.008 eV of this program's on average (1.0% of their mean size), and 0.04 eV at worst."], "search": "The learned potential PET-MAD relaxed 72 starts, and then 32 changes to the lowest. Another learned potential relaxed the lowest again. DFT relaxed 5 of the proposed structures.", "reaction": "(CH3)3CNH2(g) → (CH3)3CNH2*", "its_energy_eV": {"covered": {"rev-vdW-DF2": -1.41, "r²SCAN+rVV10": -1.61, "optB88-vdW": -1.58, "RPBE": 0.28, "range": "1.89 eV, 155% of their mean size (0.20 eV without RPBE)", "signs": "differ, but only by RPBE's"}, "clean": {"rev-vdW-DF2": -1.57, "r²SCAN+rVV10": -1.83, "optB88-vdW": -1.62, "RPBE": -0.43}}, "rise_from_the_clean_face_eV": {"rev-vdW-DF2": 0.16, "r²SCAN+rVV10": 0.22, "optB88-vdW": 0.04, "RPBE": 0.7, "range": "0.66 eV, 236% of their mean size (0.18 eV without RPBE)", "signs": "agree"}, "in_rev-vdW-DF2": {"bonded": "N to 1 Ir", "bonded_on_the_clean_face": "N to 1 Ir", "bonds_to_the_slab_Å": {"N14–Ir(s)": [2.15]}, "own_bonds_Å": {"C1–C5": 1.52, "C5–C6": 1.52, "C5–C10": 1.54, "C5–N14": 1.51}, "bader_charge_e": 0.3, "bader_charges_e": {"C1": 0.01, "C5": 0.3, "C6": 0.02, "C10": 0.01, "N14": -0.96}, "work_function_eV": {"the_layer_alone": 5.58, "with_it": 5.05}, "wavenumbers_cm-1": "80 90 123 154 183 231 243 289 303 345 382 421 443 566 711 747 850 910 920 926 993 1011 1148 1152 1174 1279 1314 1336 1343 1368 1374 1387 1405 1426 1444 1452 1554 2744 2813 2940 2981 2983 3007 3021 3033 3035 3081 3277", "to_the_nearest_spectators_Å": ["H15–Cl(l) 2.03", "H16–Cl(l) 2.39", "H3–Cl(l) 2.88"], "structure_Å": "C1 0.00 0.00 3.09; H2 0.67 -0.40 3.87; H3 0.43 -0.35 2.12; H4 0.04 1.10 3.11; C5 -1.41 -0.53 3.26; C6 -1.46 -2.04 3.22; H7 -2.50 -2.42 3.29; H8 -0.87 -2.48 4.03; H9 -1.03 -2.43 2.27; C10 -2.00 -0.02 4.59; H11 -1.39 -0.37 5.43; H12 -3.03 -0.39 4.73; H13 -2.02 1.08 4.62; N14 -2.31 0.03 2.18; H15 -3.29 -0.23 2.42; H16 -2.27 1.05 2.28; Ir(s) -2.29 -0.26 0.05; Cl(l) -5.32 -0.28 2.35; Cl(l) -1.42 3.27 2.02; Cl(l) 2.00 -2.76 2.31"}, "run_times": ["a search for a fragment's layers with the learned potential PET-MAD (112 atoms): 2,053 s on 16 vCPUs (AMD EPYC).", "anneals by molecular dynamics, and relaxations with a learned potential, and not DFT (103 atoms): 109 s on one shared H100.", "relaxations with a learned potential, and not DFT, 2 runs (103 to 119 atoms): 1 to 2 s each on one shared H100.", "rev-vdW-DF2 relaxation of a slab in our DFT code, 9 runs (103 to 119 atoms): 81 to 606 s each on 16 vCPUs (AMD EPYC, Intel Xeon).", "rev-vdW-DF2 single point on a slab in our DFT code, with a search for lower electronic states, 4 runs (103 to 119 atoms): 47 to 955 s each on 16 vCPUs (AMD EPYC, Intel Xeon).", "a search for a fragment's poses with the learned potential PET-MAD (112 atoms): 817 s on 16 vCPUs (AMD EPYC).", "a search for a fragment's poses among spectators with the learned potential PET-MAD (119 atoms): 412 s on 16 vCPUs (AMD EPYC).", "r²SCAN+rVV10 single point on a slab in our DFT code, with a search for lower electronic states, 2 runs (103 to 119 atoms): 290 to 348 s each on 16 vCPUs (AMD EPYC).", "optB88-vdW single point on a slab in our DFT code, with a search for lower electronic states, 2 runs (103 to 119 atoms): 98 to 181 s each on 16 vCPUs (AMD EPYC, Intel Xeon).", "RPBE single point on a slab in our DFT code, with a search for lower electronic states, 2 runs (103 to 119 atoms): 77 to 81 s each on 16 vCPUs (AMD EPYC, Intel Xeon).", "rev-vdW-DF2 force constants of an adsorbate by finite differences in our DFT code, 3 runs (119 atoms): 914 to 1,535 s each on 16 vCPUs (AMD EPYC, Intel Xeon)."]}